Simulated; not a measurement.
{"formula": "SrBe3O4", "space_group": "P-62c", "property": "point defect", "of": {"defect": "Li on Be's site", "site": ["Be", "4f", "1/3", "2/3", 0.5711]}, "method": {"name": "HSE06 supercell at one k-point, with the atoms held where r²SCAN left them after a search in PBEsol, and corrected for its size", "program": "VASP 6.6.1, with our DFT code for the band gap and the permittivities, and pydefect 0.10.1 for the correction", "known_error": "Only two deep acceptors' levels were checked, which were 0.06 and 0.13 eV deeper than measured; it binds localised holes less deeply than our study in r²SCAN, by up to 2 eV in the widest gaps."}, "notes": ["This Li has no valence electron left to give once the defect's charge is −1, so at +1 the further holes are on the host's atoms. Only the nearest neighbours are listed, so longer bonds may be left out.", "The remaining notes are on the crystal's structure and ground state.", "The gap in r²SCAN is typically 20 to 30% too narrow, by our tests."], "caution": "Some of these results are doubtful; see the notes after them.", "structure": {"cell": {"a": 4.587, "c": 8.917}, "sites": [["Sr", "2c", "1/3", "2/3", 0.25], ["Be", "2a", 0, 0, 0], ["Be", "4f", "1/3", "2/3", 0.5711], ["O", "2d", "2/3", "1/3", 0.25], ["O", "6g", 0.3344, 0, 0]], "relaxed_in": "r²SCAN", "starting_structure": "a measured one from the Crystallography Open Database"}, "values": {"host_band_gap_eV": 5.72, "stable_charges": [1, 0, -1], "further_charges_may_be_stable": true, "transition_levels": [{"charges": "+1/0", "above_valence_band_eV": 0.75, "below_conduction_band_eV": 4.97}, {"charges": "0/-1", "above_valence_band_eV": 0.9, "below_conduction_band_eV": 4.83}]}, "ground_state": {"method": "r²SCAN", "program": "our DFT code", "energy_above_hull_meV_per_atom": 0, "magnetic_order": "none"}, "notes_on_the_results": {"notes": ["Charges from +3 to −1 were calculated, in a supercell of 112 atoms whose images lie 10.0 Å apart. There, at one mean-value k-point, away from Γ, VASP relaxed 18 defect structures with PBEsol, and then, with r²SCAN, the best at each charge that the defect held. A relaxation stops, often at its first step in the second functional, once it is predicted to gain under 4 meV more in the first or 8 meV in the second, and that gain is counted. One that runs out of steps may have up to 50 meV left. The size correction (after Kumagai and Oba) uses a static permittivity of 8.0 to 8.8 by axis. Of two sites it is on the one that is lowest at a charge of −1, by 0.02 eV in PBEsol. Its other charges were started only there, and on another site its levels may differ.", "VASP then ran HSE06 on four of the defect's structures and on the perfect cell, with the atoms held. Those are the states that were stable in r²SCAN or might become so, and the hybrid hasn't tested any other charge. The valence-band top is the perfect cell's highest level, moved by r²SCAN's step from its k-point to the true top, and the gap of 5.7 eV is HSE06's by our DFT code.", "As the Fermi level rises through the gap, the defect's charge goes from +1 to 0, then −1. (+1/0) lies 0.75 eV above the valence-band top and 4.97 eV below the conduction-band bottom. (0/−1) lies 0.90 eV above the valence-band top and 4.83 eV below the conduction-band bottom.", "Counting from the valence-band top, the study from r²SCAN's energies, in the same gap, has (0/−1) at 1.54 eV. That study's energy at a charge of 0 isn't plain r²SCAN's, whose self-interaction tends to spread a carrier. The trapped hole's energy is taken from its orbital, as calculated in the same structure without that carrier.", "At a charge of −1, it has 4 O at 1.79 to 1.84 Å, where Be had 4 O at 1.59 to 1.65 Å. At a charge of 0, with one unpaired electron and 65% of the atoms' spin on one O, it has 4 O at 1.80 to 1.85 Å, where Be had 4 O at 1.59 to 1.65 Å. At a charge of +1, it has 4 O at 1.76 to 1.95 Å, where Be had 4 O at 1.59 to 1.65 Å, and one O atom has moved 1.6 Å off its site, and two O have formed a bond of 1.51 Å.", "At a charge of +1, HSE06 leaves a force of 0.7 eV/Å, net of any in the perfect cell, on an atom, so that state might gain up to some tenths of an eV by relaxing. With self-interaction taken out, the study in r²SCAN traps a hole 1.54 eV from the valence-band top, at a charge of 0. Methods can differ by half an eV or more on such a carrier, even on one structure.", "No starting structure put a second hole into the first one's distortion, so a state with two may lie lower than any here, which would deepen its level or add one.", "The charge 0 is stable by only 0.08 eV, which is within this method's error, so it may not be stable at all. In the study in r²SCAN, the last hole at a charge of +1 is bound hardly more deeply, if at all, than one that traps itself in the perfect crystal, which gains 0.70 eV with its self-interaction avoided. So it may belong or pass to the host, and that charge may not be stable. HSE06 often makes so wide a gap too narrow, by a few tenths of an eV or, in the widest, by over 2 eV, so levels may lie further from one edge or both than is given, and one just inside the true gap may be missed."]}, "run_times": {"this_property": ["Our DFT code, r²SCAN single point (16 atoms, 75 k-points): 10 s on 4 vCPUs (AMD EPYC).", "Our DFT code, HSE06 single point with band energies (16 atoms, 48 k-points, bands at 1 k-point): 12 s on 16 vCPUs (AMD EPYC).", "Our DFT code, r²SCAN single point with band energies (16 atoms, 196 k-points, bands at 4 k-points): 14 s on 4 vCPUs (Intel Xeon).", "Our DFT code, r²SCAN DFPT Γ-point phonons, permittivity and Born charges with their ground state (16 atoms, 75 k-points, further k-points of its own for the field's response): 21 s on 16 vCPUs (AMD EPYC).", "pydefect, finite-size charge corrections, 29 runs: 2 to 9 s each on 4 vCPUs, summing to 1.7 min.", "Its runs, timed or not, include those on the perfect crystal, and the semilocal search for the defect's structures."]}}